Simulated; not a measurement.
{"material": "Ca3Hg2", "space_group": "P4/mbm (127)", "method": "Plane-wave PAW DFT in our DFT code, on a perfect, fully ordered crystal, which may really be disordered, or stable only at another pressure or temperature. The main method, r²SCAN, relaxed it at 0 K within its space group, and searched its primitive cell for a lower electronic or magnetic state. Its Fermi surface is in r²SCAN, PBEsol, LAK (the meta-GGA of Lebeda, Aschebrock and Kümmel), HSE06 and r²SCAN with spin–orbit coupling, all from that structure and any moments, with no further search. Spin–orbit coupling is left out unless it's named. The interpolated bands were cut into sheets at a row of energies, for a thermal mean at 295 K, and Chambers's formula was summed over the electrons' semiclassical orbits on them, without magnetic breakdown. Except in any section on phonons, the scattering isn't calculated. Every state is assumed to have either the same mean free path λ or the same relaxation time, whose size then cancels from the weak-field Hall coefficient. In r²SCAN, PBEsol, LAK, HSE06 and r²SCAN with spin–orbit coupling the sheets are the program's coarser ones, since the run with the usual ones failed. The Hall tensors for assumed scattering in r²SCAN, PBEsol, LAK, HSE06 and r²SCAN with spin–orbit coupling, at 295 K, and any bands' parts of them, come instead from further runs, in which our own code summed the weak-field limit of Chambers's formula over the sheets' triangles, with no orbits. Those sheets were cut at the usual accuracy, though in LAK, HSE06 and r²SCAN with spin–orbit coupling without the program's optional refinement.", "definitions": "The Hall tensor R is that of E = (R B) × J, and is negative for electrons. Its mean is a third of its trace. The Hall density is 1/|eR|, from that mean, and counts the carriers only for a single round pocket. ρλ is the resistivity times an equal path, and its mean is that of the mean conductivity. The Hall mobility is the size of the mean R over the mean resistivity, so in an anisotropic metal it mixes directions. It's left out where the anisotropy is extreme, or puts it above the mobility for every choice of axes. The ballistic conductance is per area of the named plane. x lies along a, y in the plane of a and b, and z at right angles to both.", "tests": "Our tests, as shares of a Hall tensor's largest component (or of 0.5e-10 m³/C, if that is more), for assumed scattering: in the main method, finer meshes and sheets moved about 4,000 metals' tensors at 0 K by a median 0.3%, about one in 100 by over 10%, and the worst by 56%. Our own sum over the triangles stands in for the orbits where the usual sheets failed, where ρλ differs over tenfold between directions, or where the tensors at 0 and 295 K lie very far apart. In PBEsol, VASP with BoltzTraP2 repeated 131 cells of up to 8 atoms within a median 2.5% for equal paths and 5% for equal times, though a tenth were over about 20% off, and the worst 73%. The finer settings moved the mean transverse magnetoresistance at 100 T nm by a median 0.3% of itself and up to 20%, where it's over 0.001%. HSE06's k-mesh is twice as coarse as the others', and neither it nor the phonons' meshes were tested.", "lab_check": "Our Hall coefficients missed their lab check, which was fixed beforehand for equal paths. In 15 nonmagnetic compounds at room temperature, two of them silicides and none an aluminide, the main method's differed from the measured ones by a median 59%, with one sign wrong, and 5 of 14 elements' signs were wrong too. For equal times the compounds' differed by 57%, with no sign wrong. With the phonons' own scattering they differed by 39%, with no sign wrong, in the 14 that gave a value. Most of the measurements are of films or were read off figures, and three doubtful ones were left out. Other studies of three of our worst misses, which we looked for only afterwards, differ from those used by up to tenfold and lie nearer to ours, so these figures may overstate our errors up to twofold.", "series": ["The Ca–Hg system: Hall coefficients"], "doubts": ["Some of these results are doubtful; see the notes after them."], "with_the_phonons'_scattering": "Its phonons weren't calculated, so its stability is unchecked too.", "Hall_coefficient_at_295_K_for_assumed_scattering_1e-10_m3_C": {"r²SCAN": {"equal_mean_free_paths": {"field along a": -1.67, "field along c": 4.55, "mean": 0.401}, "equal_relaxation_times": {"field along a": -0.156, "field along c": 5.64, "mean": 1.78}}, "PBEsol": {"equal_mean_free_paths": {"field along a": -2.05, "field along c": 4.38, "mean": 0.091}, "equal_relaxation_times": {"field along a": -0.34, "field along c": 5.38, "mean": 1.57}}, "LAK": {"equal_mean_free_paths": {"field along a": -1.85, "field along c": 4.97, "mean": 0.42}, "equal_relaxation_times": {"field along a": -0.523, "field along c": 5.76, "mean": 1.57}}, "HSE06": {"equal_mean_free_paths": {"field along a": -1.24, "field along c": 4.5, "mean": 0.675}, "equal_relaxation_times": {"field along a": -0.025, "field along c": 5.08, "mean": 1.68}}, "r²SCAN with spin–orbit coupling": {"equal_mean_free_paths": {"field along a": -1.54, "field along c": 7.8, "mean": 1.57}, "equal_relaxation_times": {"field along a": 0.165, "field along c": 11.1, "mean": 3.83}}}, "its_mean_for_equal_paths": {"sign": "All 5 methods with a value have it positive, though they share that assumption.", "range_across_methods_1e-10_m3_C": 1.48, "as_percent_of_their_mean_size": 230.0}, "from_that_mean": {"HSE06": {"sign": "as of holes", "Hall_density_1e22_per_cm3": 9.25, "Hall_density_per_atom": 2.79, "Hall_mobility_for_each_nm_of_path_cm2_V_s": 0.431}, "r²SCAN with spin–orbit coupling": {"sign": "as of holes", "Hall_density_1e22_per_cm3": 3.97, "Hall_density_per_atom": 1.2, "Hall_mobility_for_each_nm_of_path_cm2_V_s": 0.733}}, "by_band_in_r²SCAN_for_equal_paths": {"about": "The bands near the Fermi level, upwards in energy, but for those with next to no part. Two that a screw axis sticks together on a face of the zone count as one.", "bands": [{"percent_of_the_conductivity": 48.2, "part_of_the_mean_Hall_coefficient_1e-10_m3_C": 4.03}, {"percent_of_the_conductivity": 48.8, "part_of_the_mean_Hall_coefficient_1e-10_m3_C": -2.81}, {"percent_of_the_conductivity": 3.0, "part_of_the_mean_Hall_coefficient_1e-10_m3_C": -0.817}]}, "magnetoresistance": {"about": "The rise of the resistivity in a field, in % and to no finer than 0.001, for equal paths. It depends only on the field times the path. A mean is over fields and currents along x, y and z. These values have no lab check.", "transverse_mean": {"r²SCAN": {"100 T nm": 4.8, "1000 T nm": 65.0}, "PBEsol": {"100 T nm": 4.3, "1000 T nm": 62.0}, "LAK": {"100 T nm": 4.7, "1000 T nm": 64.0}, "HSE06": {"100 T nm": 4.9, "1000 T nm": 66.0}, "r²SCAN with spin–orbit coupling": {"100 T nm": 4.8, "1000 T nm": 99.0}}, "longitudinal_mean": {"r²SCAN": {"100 T nm": 2.0, "1000 T nm": 22.0}, "PBEsol": {"100 T nm": 1.7, "1000 T nm": 19.0}, "LAK": {"100 T nm": 2.0, "1000 T nm": 24.0}, "HSE06": {"100 T nm": 2.0, "1000 T nm": 23.0}, "r²SCAN with spin–orbit coupling": {"100 T nm": 0.6, "1000 T nm": 9.1}}, "in_r²SCAN_at_100_T_nm": {"field along x": {"current along x": 2.2, "current along y": 5.1, "current along z": 6.0}, "field along y": {"current along x": 5.1, "current along y": 2.2, "current along z": 6.0}, "field along z": {"current along x": 3.2, "current along y": 3.2, "current along z": 1.6}}}, "Fermi_surface": {"r²SCAN": {"rho_lambda_1e-16_ohm_m2": {"along a": 17.2, "along c": 14.5, "mean": 16.2}, "mean_speed_1e5_m_s": 5.49, "ballistic_conductance_1e15_S_m2": {"(001)": 0.454, "(100)": 0.417, "(110)": 0.433, "(101)": 0.478, "(111)": 0.487}}, "PBEsol": {"rho_lambda_1e-16_ohm_m2": {"along a": 18.1, "along c": 15.0, "mean": 16.9}, "mean_speed_1e5_m_s": 4.92, "ballistic_conductance_1e15_S_m2": {"(001)": 0.435, "(100)": 0.397, "(110)": 0.412, "(101)": 0.461, "(111)": 0.471}}, "LAK": {"rho_lambda_1e-16_ohm_m2": {"along a": 17.4, "along c": 15.0, "mean": 16.5}, "mean_speed_1e5_m_s": 5.53, "ballistic_conductance_1e15_S_m2": {"(001)": 0.445, "(100)": 0.413, "(110)": 0.428, "(101)": 0.468, "(111)": 0.476}}, "HSE06": {"rho_lambda_1e-16_ohm_m2": {"along a": 16.3, "along c": 14.4, "mean": 15.6}, "mean_speed_1e5_m_s": 6.73, "ballistic_conductance_1e15_S_m2": {"(001)": 0.461, "(100)": 0.438, "(110)": 0.451, "(101)": 0.489, "(111)": 0.498}}, "r²SCAN with spin–orbit coupling": {"rho_lambda_1e-16_ohm_m2": {"along a": 23.4, "along c": 18.3, "mean": 21.4}, "mean_speed_1e5_m_s": 4.42, "ballistic_conductance_1e15_S_m2": {"(001)": 0.349, "(100)": 0.31, "(110)": 0.319, "(101)": 0.37, "(111)": 0.375}}}, "at_0_K": {"Hall_coefficient_1e-10_m3_C": {"r²SCAN": {"equal_mean_free_paths": {"field along a": -1.47, "field along c": 5.4, "mean": 0.821}, "equal_relaxation_times": {"field along a": 0.006, "field along c": 6.19, "mean": 2.07}}}, "largest_change_of_a_component_with_finer_meshes_and_sheets_in_r²SCAN": {"equal_mean_free_paths": {"1e-10_m3_C": 0.003, "percent_of_the_largest_component": 0.1}, "equal_relaxation_times": {"1e-10_m3_C": 0.019, "percent_of_the_largest_component": 0.3}}}, "copper_calculated_likewise": {"Hall_coefficient_at_295_K_1e-10_m3_C": {"with_the_phonons'_scattering": {"r²SCAN": -0.399, "PBEsol": -0.389, "RPBE": -0.477}, "equal_mean_free_paths": {"r²SCAN": -0.357, "PBEsol": -0.358, "LAK": -0.35, "HSE06": -0.375}, "equal_relaxation_times": {"r²SCAN": -0.452, "PBEsol": -0.453, "LAK": -0.444, "HSE06": -0.472}}, "transverse_magnetoresistance_at_100_T_nm_percent": {"r²SCAN": 0.027, "PBEsol": 0.027, "LAK": 0.027, "HSE06": 0.028}}, "structure_in_r²SCAN": {"conventional_cell": {"lengths_A": [8.488, 8.488, 4.1851], "angles_deg": [90.0, 90.0, 90.0]}, "primitive_vectors_A": [[8.488, 0.0, 0.0], [0.0, 8.488, 0.0], [0.0, 0.0, 4.1851]], "fractional_sites": [["Ca", 0.0, 0.0, 0.0], ["Ca", 0.5, 0.5, 0.0], ["Ca", 0.1569, 0.6569, 0.5], ["Ca", 0.8431, 0.3431, 0.5], ["Ca", 0.3431, 0.1569, 0.5], ["Ca", 0.6569, 0.8431, 0.5], ["Hg", 0.3601, 0.8601, 0.0], ["Hg", 0.6399, 0.1399, 0.0], ["Hg", 0.1399, 0.3601, 0.0], ["Hg", 0.8601, 0.6399, 0.0]]}, "notes_on_the_results": {"doubts": ["In HSE06 the program warned of a possible lower state, with a gap or unpaired spins, though true metals can get that warning too. None was searched for.", "In r²SCAN its bands' parts of the mean Hall coefficient for equal paths nearly cancel, so unequal scattering could change even its sign."]}, "run_times": ["r²SCAN relaxation of the crystal, with a search for lower electronic states, in our DFT code (10 atoms): 623 s on 32 vCPUs (AMD EPYC).", "r²SCAN Fermi sheets at 295 K, with their orbits in a magnetic field, in our DFT code, in which at least one calculation stopped for want of memory: 48 s on 16 vCPUs (AMD EPYC).", "r²SCAN Fermi sheets at 295 K, with their orbits in a magnetic field, in our DFT code (10 atoms): 77 s on 16 vCPUs (AMD EPYC).", "r²SCAN Fermi sheets at 0 K, with their orbits in a magnetic field, in our DFT code, 2 runs (10 atoms): 62 to 89 s each on 16 vCPUs (AMD EPYC 9755, Intel Xeon).", "PBEsol Fermi sheets at 295 K, with their orbits in a magnetic field, in our DFT code, in which at least one calculation stopped for want of memory: 80 s on 16 vCPUs (AMD EPYC 9755).", "PBEsol Fermi sheets at 295 K, with their orbits in a magnetic field, in our DFT code (10 atoms): 52 s on 16 vCPUs (AMD EPYC).", "LAK Fermi sheets at 295 K, with their orbits in a magnetic field, in our DFT code, in which at least one calculation stopped for want of memory: 160 s on 16 vCPUs (Intel Xeon).", "LAK Fermi sheets at 295 K, with their orbits in a magnetic field, in our DFT code (10 atoms): 78 s on 16 vCPUs (AMD EPYC).", "HSE06 Fermi sheets at 295 K, with their orbits in a magnetic field, in our DFT code, in which at least one calculation stopped for want of memory: 248 s on 16 vCPUs (Intel Xeon).", "HSE06 Fermi sheets at 295 K, with their orbits in a magnetic field, in our DFT code (10 atoms): 157 s on 16 vCPUs (Intel Xeon).", "r²SCAN with spin–orbit coupling Fermi sheets at 295 K, with their orbits in a magnetic field, in our DFT code, in which at least one calculation stopped for want of memory: 331 s on 16 vCPUs (Intel Xeon).", "r²SCAN with spin–orbit coupling Fermi sheets at 295 K, with their orbits in a magnetic field, in our DFT code (10 atoms): 121 s on 16 vCPUs (Intel Xeon).", "r²SCAN Fermi sheets at 295 K, for the sum over their triangles, in our DFT code (10 atoms): 314 s on 16 vCPUs (AMD EPYC 9755).", "PBEsol Fermi sheets at 295 K, for the sum over their triangles, in our DFT code (10 atoms): 391 s on 16 vCPUs (Intel Xeon).", "LAK Fermi sheets at 295 K, for the sum over their triangles, in our DFT code (10 atoms): 71 s on 16 vCPUs (Intel Xeon).", "HSE06 Fermi sheets at 295 K, for the sum over their triangles, in our DFT code (10 atoms): 126 s on 16 vCPUs (AMD EPYC).", "r²SCAN with spin–orbit coupling Fermi sheets at 295 K, for the sum over their triangles, in our DFT code (10 atoms): 75 s on 16 vCPUs (AMD EPYC)."]}